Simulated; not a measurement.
{"formula": "CoO", "space_group": "Fm-3m", "property": "the electronic and static permittivities, Born charges and optical vibrations at Γ", "method": {"name": "the dielectric response, starting from the crystal as relaxed in B3LYP", "program": "our DFT code", "run_in": "B3LYP", "as_run": ["Our DFT code calculated the response to a field and the vibrations at Γ by perturbation theory in B3LYP, for the relaxed crystal, in its magnetic order and averaged over that order's domains."], "by_quantity": ["birefringence: B3LYP, of the electrons alone, at long wavelengths; in size", "refractive index: B3LYP, of the electrons alone, at long wavelengths"], "in_general": "Perturbation theory gives the electronic permittivity and, except in most magnets, the Born charges. Where it can't take the ground state's functional, another stands in. Harmonic vibrations give the ions' part. Against measurements, r²SCAN's electronic permittivity was typically 5% off (HSE06's 2%), at worst 31% high or 66% low, and the top frequency 3%. Across 120 crystals, r²SCAN's static permittivity was typically 4% off below 20, and 21% above. Our DFT code gives the electrons' response and force constants. A repeat uses VASP. Our own scripts take slopes where runs give only forces or Berry phases, impose symmetry and sum rules, find the modes, and apply Gonze and Lee's formulas."}, "structure": {"cell": {"a": 4.295}, "sites": [["Co", "4a", 0, 0, 0], ["O", "4b", 0.5, 0.5, 0.5]], "relaxed_in": "B3LYP", "starting_structure": "a measured one from the Crystallography Open Database"}, "values": {"electronic_permittivity": 5.22, "static_permittivity": 15.8, "refractive_index": 2.285, "birefringence": 0, "lowest_optical_vibration_at_Γ_in_cm⁻¹": 315, "highest_vibration_at_Γ_without_the_longitudinal_shift_in_cm⁻¹": 315, "highest_vibration_at_Γ_with_the_longitudinal_shift_in_cm⁻¹": 549}, "notes_on_the_results": {"notes": ["Our DFT code calculated the response to a field and the vibrations at Γ by perturbation theory in B3LYP, for the relaxed crystal, in its magnetic order and averaged over that order's domains.", "Electronic permittivity ε∞, with the ions held: 5.22. Well below the gap and above the vibrations, the mean gives a refractive index of 2.285.", "Born charges in e, as means over directions: Co +2.31, O −2.31.", "Static permittivity, with the ions free and the cell held: 15.8. The ions' part comes from the vibration at 315 cm⁻¹, whose kinetic energy is 79% O and 21% Co.", "Optical vibrations at Γ, without the longitudinal shift, in cm⁻¹: 315* (×3). Those marked * are infrared-active. With the field that a long polar wave brings, the highest frequency in any direction is 549 cm⁻¹."]}, "run_times": {"this_calculation": ["Our DFT code, B3LYP DFPT Γ-point phonons with their ground state (4 atoms, 500 k-points, spin-polarised): 4.3 min on 16 vCPUs (AMD EPYC).", "Our DFT code, B3LYP single point (4 atoms, 196 k-points, spin-polarised): 19 s on 16 vCPUs (Intel Xeon).", "Our DFT code, B3LYP DFPT permittivity and Born charges with their ground state (4 atoms, 196 k-points, spin-polarised): 52 s on 16 vCPUs (Intel Xeon).", "Together these used 88 vCPU-minutes."]}}